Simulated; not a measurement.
{"formula": "NaCl", "space_group": "Fm-3m", "property": "the band gap in the modified Becke–Johnson potential, a semilocal stand-in for a hybrid", "method": {"name": "the mBJ potential, starting from the crystal as relaxed in r²SCAN", "program": "VASP 6.6.1", "run_in": "mBJ", "in_general": "Tran and Blaha's potential (2009) is made for gaps. It is self-consistent on the ground state's structure and magnetic order, without spin–orbit coupling. In our tests against measured gaps, it erred by 0.2 eV without bias for 29 common s–p semiconductors, where r²SCAN was 0.55 too low. mBJ averaged 0.7 too low for wide-gap insulators, 0.4 for empty d shells and 1.3 for copper(I). Open d shells can be far off. VASP gives the potential and its levels, and our own scripts find the band edges.", "caveats": ["The authors of mBJ fitted its two parameters to the measured band gaps of 23 solids, and this crystal may have been among them."]}, "structure": {"cell": {"a": 5.606}, "sites": [["Na", "4a", 0, 0, 0], ["Cl", "4b", 0.5, 0.5, 0.5]], "relaxed_in": "r²SCAN", "starting_structure": "a measured one from the Crystallography Open Database"}, "values": {"band_gap_in_mBJ_in_eV": 8.32, "excess_of_the_least_direct_gap_over_the_band_gap_in_mBJ_in_eV": 0}, "notes_on_the_results": {"notes": ["Band gap in mBJ, by VASP, on the structure that r²SCAN gave: 8.32 eV, direct, at Γ.", "The potential's strength c, which follows from the cell's mean of |∇ρ|/ρ, is 1.41. Becke and Johnson's own potential has c = 1.", "Band gap in r²SCAN itself, by our DFT code in the ground state: 5.97 eV, direct, at Γ."]}, "run_times": {"this_calculation": ["VASP, mBJ ground state and band-edge search (2 atoms, 6×6×6 k-mesh): 14 s on 16 vCPUs (Intel Xeon)."]}}